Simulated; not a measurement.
{"formula": "InGa2Al", "space_group": "P4/mmm", "property": "electric field gradients and quadrupole couplings", "method": {"name": "r²SCAN", "program": "dft", "known_error": "In our tests on 74 crystals, 83 quadrupole couplings of various elements lay typically 10% from the measured ones, and within 25% four times in five, though small ones can be far off."}, "notes": ["The gradients are for atoms at rest. Vzz is the tensor's principal value of largest size. A coupling is the size of eQVzz/h, for the isotope's tabulated quadrupole moment Q (Stone, IAEA, INDC(NDS)-0833, 2021).", "Spin–orbit coupling is left out, which can move the gradients at and beside In. In our tests it moved some heavy elements' by next to nothing, and Bi's in Bi₂Se₃ by over half."], "caution": "Some of these results are doubtful; see the notes after them.", "values": {"sites": {"In": {"Vzz_1e21_V_per_m2": 5.15, "asymmetry": 0.0, "isotope": "115In", "quadrupole_coupling_size_MHz": 96.1, "highest_NQR_line_MHz": 16.0}, "Ga": {"Vzz_1e21_V_per_m2": -0.47, "asymmetry": 0.0, "isotope": "69Ga", "quadrupole_coupling_size_MHz": 1.95, "highest_NQR_line_MHz": 0.973}, "Al": {"Vzz_1e21_V_per_m2": 0.04, "asymmetry": 0.0, "Vzz_axis": "along c", "isotope": "27Al", "quadrupole_coupling_size_MHz": 0.143, "highest_NQR_line_MHz": 0.043}}}, "structure": {"cell": {"a": 3.031, "c": 8.491}, "sites": [["In", "1a", 0, 0, 0], ["Ga", "2h", 0.5, 0.5, 0.2826], ["Al", "1b", 0, 0, 0.5]], "relaxed_in": "r²SCAN", "starting_structure": "a calculated one from the Alexandria database"}, "ground_state": {"method": "r²SCAN", "program": "dft", "energy_above_hull_meV_per_atom": 119, "magnetic_order": "none"}, "notes_on_the_results": {"notes": ["At Al, a coarser mesh of k-points changes the gradient by 42%.", "By Löwdin's projections, Al's p orbital along the axis of Vzz holds 0.62 electrons, and the two across it 0.62 each on average. These counts move charge from anions to cations, so they compare only between sites with like neighbours, and to about 0.03 electron. In our tests an imbalance of under 0.2 electron followed the gradient poorly.", "At In and Ga, a coarser mesh of k-points may change the gradient by up to a quarter, or by 0.04 × 10²¹ V/m² where it is small."]}, "run_times": {"this_property": ["r²SCAN single point with electric field gradients (4 atoms, 12,996 k-points): 13 s on 16 vCPUs (AMD EPYC).", "r²SCAN single point with electric field gradients (4 atoms, 5,054 k-points): 17 s on 4 vCPUs (AMD EPYC).", "r²SCAN single point (4 atoms, 2,704 k-points): 14 s on 4 vCPUs (AMD EPYC).", "Together these used 5.5 vCPU-minutes."]}}